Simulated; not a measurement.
{"formula": "PtZnGa", "space_group": "P4_2/mmc", "property": "orbital make-up of the electronic states", "method": {"name": "r²SCAN, with Löwdin's projections of the states", "program": "our DFT code", "known_error": "In our tests on 61 crystals, our DFT code and VASP agreed within 0.05 eV on a centre and 1 point on a share nine times in ten, but another choice of orbitals often changes a share by 10 to 60% of itself, and typically moves a centre by 0.1 eV, or by 0.3 for an early metal's d and 0.7 for a metal's p."}, "notes": ["Our DFT code projects the states on free atoms' orbitals, made orthogonal by Löwdin's method, and our own script averages over energy, so counts and shares are approximate.", "A shell's centre is the mean energy of the middle 80% of its filled states, over all its element's atoms, and its marks are the means around their 10% and 90% points. Its count includes its share of the bonds, so a formally empty shell has one too.", "In our tests against measurement (in arXiv:1505.05245 and arXiv:2007.11150), r²SCAN put the d states of Zn and Cd 1.6 to 3.2 eV too high.", "Energies are from the Fermi level, and states are counted down to −12 eV, or −17 for Zn 3d, Ga 4s and Ga 4p. A shell may have gaps between its marks, so its centre is a mean and needn't be a level. Weight in a distant band can pull a mark far out, and the centre too.", "Densities of states are of both spins, and are converged to about 5%, except beside narrow peaks and in dips. Those at the Fermi level are averaged over about 0.1 eV, so beside a steep edge they take in its tail.", "The rest of the states lies in shells that aren't named, such as most elements' outer s, or in no orbital, as between the atoms. Most metals' empty p shells aren't projected on, so their neighbours' counts and shares take in part of that weight.", "These states are calculated without spin–orbit coupling, which would split Pt 5d."], "values": {"filled_shells": {"Pt 5d": {"electrons_per_atom": 9.2, "centre_eV": -3.71, "lower_mark_eV": -5.9, "upper_mark_eV": -2.4}, "Zn 3d": {"electrons_per_atom": 10.0, "centre_eV": -7.31, "lower_mark_eV": -7.6, "upper_mark_eV": -6.5}, "Ga 4s": {"electrons_per_atom": 1.3, "centre_eV": -6.65, "lower_mark_eV": -9.4, "upper_mark_eV": -1.6}, "Ga 4p": {"electrons_per_atom": 2.3, "centre_eV": -3.81, "lower_mark_eV": -7.7, "upper_mark_eV": -0.5}}, "states_at_the_fermi_level_per_eV_per_atom": 0.37, "mean_states_per_eV_per_atom_in_ranges_from_the_fermi_level": {"−1.5 to 0 eV": 0.32, "−0.3 to 0 eV": 0.37, "0 to 0.3 eV": 0.37, "0 to 1.5 eV": 0.34}, "shares_at_the_fermi_level_percent": {"Ga 4p": 45, "Pt 5d": 20, "Ga 4s": 7, "Zn 3d": 1, "the rest": 28}, "states_at_the_fermi_level_per_eV_per_atom_of_its_element": {"Pt 5d": 0.22, "Zn 3d": 0.011, "Ga 4s": 0.073, "Ga 4p": 0.49}}, "structure": {"cell": {"a": 4.145, "c": 6.023}, "sites": [["Pt", "2c", 0, 0.5, 0], ["Zn", "2e", 0, 0, 0.25], ["Ga", "2f", 0.5, 0.5, 0.25]], "relaxed_in": "r²SCAN", "starting_structure": "a calculated one from the Alexandria database"}, "ground_state": {"method": "r²SCAN", "program": "our DFT code", "energy_above_hull_meV_per_atom": 32, "magnetic_order": "none"}, "notes_on_the_results": {"notes": ["Within 1.5 eV of the Fermi level the density of states, per eV and atom and averaged over about 0.1 eV, is highest (0.37) at +0.05 eV. Within 1.5 eV of the Fermi level it is lowest (0.28) at −1.20 eV."]}, "run_times": {"this_property": ["Our DFT code, r²SCAN single point with density of states (6 atoms, 486 k-points, 2,816-point k-mesh for the density of states): 27 s on 4 vCPUs (AMD EPYC)."]}}